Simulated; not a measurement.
{"formula": "C12H16ClN3O2S", "space_group": "P-1", "property": "band gap", "method": {"name": "HSE06, without phonons or spin–orbit coupling, but for the values that name the coupling", "program": "dft", "known_error": "In our tests on crystals of molecules or rare-gas atoms, HSE06's gap was 2 to 4.6 eV narrower than our G₀W₀'s and 3.8 narrower than one measured band gap, though 0.3 above one edge of absorption."}, "notes": ["Coordinates of k are in the reciprocal axes of the conventional cell."], "values": {"band_gap_eV": 4.22, "gap_type": "indirect, but nearly direct", "valence_top_at": "zone-boundary point k = (0, 0.5, 0)", "conduction_bottom_at": "Γ", "least_direct_gap_eV": 4.24, "least_direct_gap_at": "zone-boundary point k = (0, 0.5, 0)", "band_gap_with_spin_orbit_eV": 4.22}, "structure": {"cell": {"a": 6.827, "b": 7.334, "c": 14.477, "alpha": 94.85, "beta": 91.39, "gamma": 114.36}, "sites": [["C", "2i", 0.0148, 0.0204, 0.2777], ["C", "2i", 0.0464, 0.9332, 0.6356], ["C", "2i", 0.0856, 0.915, 0.1227], ["C", "2i", 0.1102, 0.2997, 0.0143], ["C", "2i", 0.1141, 0.1913, 0.4306], ["C", "2i", 0.1928, 0.5682, 0.2496], ["C", "2i", 0.2328, 0.0944, 0.256], ["C", "2i", 0.2668, 0.5267, 0.1554], ["C", "2i", 0.2959, 0.7571, 0.4092], ["C", "2i", 0.3304, 0.2677, 0.4107], ["C", "2i", 0.3769, 0.7136, 0.3165], ["C", "2i", 0.3895, 0.2209, 0.3241], ["H", "2i", 0.0695, 0.6328, 0.8905], ["H", "2i", 0.0715, 0.2296, 0.4988], ["H", "2i", 0.0728, 0.6301, 0.2408], ["H", "2i", 0.1115, 0.4262, 0.28], ["H", "2i", 0.2141, 0.9914, 0.62], ["H", "2i", 0.1841, 0.8268, 0.3993], ["H", "2i", 0.2238, 0.8405, 0.0091], ["H", "2i", 0.2107, 0.6183, 0.4414], ["H", "2i", 0.3488, 0.6676, 0.1239], ["H", "2i", 0.3838, 0.4613, 0.162], ["H", "2i", 0.4273, 0.8592, 0.4581], ["H", "2i", 0.455, 0.3629, 0.4627], ["H", "2i", 0.4537, 0.6798, 0.9636], ["H", "2i", 0.4601, 0.8541, 0.285], ["H", "2i", 0.4858, 0.8379, 0.8958], ["H", "2i", 0.4952, 0.6505, 0.3269], ["O", "2i", 0.2866, 0.3255, 0.9846], ["O", "2i", 0.38, 0.7532, 0.9363], ["N", "2i", 0.083, 0.3871, 0.0952], ["N", "2i", 0.0803, 0.8282, 0.0358], ["N", "2i", 0.2688, 0.0324, 0.1685], ["S", "2i", 0.1489, 0.1279, 0.8185], ["Cl", "2i", 0.3411, 0.6786, 0.6995]], "relaxed_in": "r²SCAN+rVV10", "starting_structure": "a measured one from the Crystallography Open Database"}, "ground_state": {"method": "r²SCAN+rVV10", "program": "dft", "energy_above_hull_meV_per_atom": 173, "band_gap_eV": 3.49, "magnetic_order": "none"}, "notes_on_the_results": {"notes": ["Spin–orbit coupling doesn't change the gap in r²SCAN on this structure, and so is taken not to change HSE06's.", "The remaining notes are on the crystal's structure and ground state.", "Its volume ends 8% smaller than in the measured structure from which it began. The calculation leaves out thermal and zero-point expansion."]}, "run_times": {"this_property": ["HSE06 single point with band energies (70 atoms, 12 k-points, bands at 8 k-points): 31 s on 32 vCPUs (Intel Xeon).", "r²SCAN single point, 2 runs (70 atoms): 11 s (18 k-points) and 40 s (72 k-points) on 16 vCPUs (Intel Xeon).", "r²SCAN single point with band energies, 4 runs (70 atoms, 18 k-points): from 16 s (bands at 15 k-points) to 78 s (bands at 71 k-points) on 16 vCPUs (Intel Xeon), summing to 2.2 min.", "r²SCAN+SOC single point with band energies (70 atoms, 18 k-points, with a search for the band edges over many further k-points): 46 s on 16 vCPUs (Intel Xeon).", "Together these used 78 vCPU-minutes.", "Of these, the runs added for a study of the band edges with spin–orbit coupling (methods run: r²SCAN, r²SCAN+SOC) used 62 vCPU-minutes.", "A calculation may also rest on runs that weren't added for it."]}}